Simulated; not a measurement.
{"formula": "Bi2Se3", "space_group": "Pnma", "property": "point defect", "of": {"defect": "Sn on Bi's site", "site": ["Bi", "4c", 0.0147, 0.25, 0.171]}, "method": {"name": "r²SCAN+rVV10 supercell at one k-point, searched from several starting structures in PBEsol, corrected for its size, and set against HSE06's band edges", "program": "VASP 6.6.1, with our DFT code for the band edges and the permittivity, and pydefect 0.10.1 for the correction", "known_error": "Twenty donors' levels were 0.15 eV from measured ones on average, but the seven deeper than 0.1 eV were 0.4 off and the worst 1.4; formation energies were 0.5 eV off for Schottky and Frenkel pairs, nearly all in halides, and a like calculation of neutral oxygen vacancies was 0.8 eV off."}, "notes": ["Only the nearest neighbours are listed, so longer bonds may be left out.", "The remaining notes are on the crystal's structure and ground state.", "A real form can lie above another if it is made at high pressure or temperature. DFT can also misrank two forms, as r²SCAN puts rutile above anatase, and hcp Co above bcc.", "Without spin–orbit coupling, the gap in r²SCAN+rVV10 of a compound of Pb, Bi or Po can be far wider than the real one, as it is in PbTe and Bi₂Te₃.", "With spin–orbit coupling a gap in r²SCAN+rVV10 is usually too narrow, so it needn't be nearer the real one than the gap without."], "caution": "The crystal's structure or ground state is in some doubt; see the notes after the results.", "values": {"host_band_gap_eV": 1.53, "stable_charges": [1, -1], "further_charges_may_be_stable": true, "transition_levels": [{"charges": "+1/-1", "above_valence_band_eV": 0.61, "below_conduction_band_eV": 0.92}], "formation_energy_with_fermi_level_at_valence_band_top_eV": {"+1": 0.03, "0": 0.65, "-1": 1.25}, "formation_energy_with_fermi_level_in_mid_gap_eV": 0.49, "growth_for_these_energies": {"favours_the_defect": "most", "chemical_potentials_from_elements_at_0_K_eV": {"Sn": -0.79, "Bi": -0.66}, "in_equilibrium_with": ["solid SnSe₂ from the Materials Project", "solid Bi₆SnSe₁₀ (structure by analogy)"]}, "capture_of_a_carrier": {"charge_before": 0, "captures": "electron", "zero_phonon_line_eV": 0.92, "relaxation_energy_eV": 0.24, "mean_phonon_energy_meV": 17, "huang_rhys_factor": 14.3, "classical_barrier_to_nonradiative_capture_eV": 0.49, "emission_peak_if_radiative_eV": 0.68, "emission_width_at_300_K_eV": 0.27}}, "structure": {"cell": {"a": 11.963, "b": 4.121, "c": 11.541}, "sites": [["Bi", "4c", 0.0147, 0.25, 0.171], ["Bi", "4c", 0.3449, 0.25, 0.9614], ["Se", "4c", 0.0534, 0.25, 0.633], ["Se", "4c", 0.2161, 0.25, 0.3027], ["Se", "4c", 0.3745, 0.25, 0.5531]], "relaxed_in": "r²SCAN+rVV10", "starting_structure": "a measured one from the Crystallography Open Database"}, "ground_state": {"method": "r²SCAN+rVV10", "program": "our DFT code", "energy_above_hull_meV_per_atom": 11, "magnetic_order": "none"}, "notes_on_the_results": {"notes": ["Charges from +1 to −1 were calculated, in a supercell of 60 atoms whose images lie 11.5 Å apart. There, at one mean-value k-point, away from Γ, VASP relaxed eight defect structures with PBEsol, and then, with r²SCAN+rVV10, the best at each charge that the defect held. A relaxation stops, often at its first step in the second functional, once it is predicted to gain under 4 meV more in the first or 8 meV in the second, and that gain is counted. One that runs out of steps may have up to 50 meV left. The size correction (after Kumagai and Oba) uses a static permittivity of 19 to 109 by axis. Of two sites it is on the one that is lowest at a charge of −1, by 0.01 eV in PBEsol. Its other charges were started only there, and on another site its levels may differ.", "Aligned by the mean electrostatic potential, HSE06's valence-band top lies 0.19 eV below r²SCAN+rVV10's, and its conduction-band bottom 0.08 eV above r²SCAN+rVV10's, whose gap is 1.26 eV with the supercell's settings. These values leave out spin–orbit coupling, which narrows the ground state's gap by 0.48 eV. Unless it is said below, a deep level stays put while those edges move, so its depth changes by that edge's shift.", "The level (+1/−1) takes more than one electron at once, but there the charge 0 lies 0.01 eV higher, so near that a negative U isn't shown.", "At a charge of −1, it has 6 Se at 2.83 to 3.23 Å, where Bi had 6 Se at 2.80 to 3.17 Å. At a charge of +1, it has 6 Se at 2.68 to 2.98 Å, where Bi had 6 Se at 2.80 to 3.17 Å, and lies 0.3 Å off the site.", "At a charge of 0 the defect can capture an electron from the conduction-band bottom, which frees 0.92 eV. The atoms then move, by 3.7 amu^½ Å in mass-weighted distance, and give 0.24 eV to phonons, so the emission peaks at 0.68 eV. Of that relaxation, 0.08 eV is the correction for the cell's size, mostly for the ions' polarisation beyond it. The motion and its forces are only those within the cell. By the forces that set off that motion, the phonons' mean energy is 17 meV, and so the Huang–Rhys factor is 14. That makes the band 0.15 eV wide at half its height in the cold, and 0.27 eV at 300 K. The two states' parabolas cross 0.49 eV up, which is the classical barrier to capture without light. Any error in HSE06's gap passes into these energies. This capture is at the level (0/−1), 0.61 eV above the valence-band top and 0.92 eV below the conduction-band bottom. That isn't among the levels above, since the state at a charge of 0 misses being stable by 0.01 eV where it comes nearest. In that state, with one unpaired electron and 43% of the atoms' spin on one Sn and one Se, it has 6 Se at 2.75 to 3.17 Å, where Bi had 6 Se at 2.80 to 3.17 Å. Stiff modes rule the phonons' mean energy, so the Huang–Rhys factor is a lower bound. In our tests in GaN, this method's emission peaks were 0.15 to 0.9 eV too low.", "With the Fermi level less than 0.28 eV below the conduction-band bottom its energy is below zero, so it would form until it had pushed the Fermi level back.", "The remaining notes are on the crystal's structure and ground state.", "The crystal lies 11 meV per atom above another structure of this formula, a measured one (COD 9011965) in space group R-3m.", "The ground state's band edges weren't searched for again with spin–orbit coupling, so its gap with that may be too wide."]}, "run_times": {"this_property": ["Our DFT code, r²SCAN single point (20 atoms, 20 k-points): 21 s on 4 vCPUs (AMD EPYC).", "Our DFT code, r²SCAN single point (20 atoms, 84 k-points): 16 s on 16 vCPUs (AMD EPYC).", "Our DFT code, r²SCAN single point with band energies, 4 runs (20 atoms, 20 k-points): from 13 s (bands at 22 k-points) to 20 s (bands at 55 k-points) on 16 vCPUs (AMD EPYC), summing to 68 s.", "Our DFT code, r²SCAN single point with band energies (20 atoms, 32 k-points, bands at 4 k-points): 22 s on 4 vCPUs (AMD EPYC).", "Our DFT code, HSE06 single point with band energies (20 atoms, 32 k-points, bands at 5 k-points): 4.8 min on 32 vCPUs (AMD EPYC).", "Our DFT code, r²SCAN DFPT Γ-point phonons, permittivity and Born charges with their ground state (20 atoms, 40 k-points, further k-points of its own for the field's response): 4.8 min on 16 vCPUs (AMD EPYC).", "pydefect, finite-size charge corrections, 9 runs: 2 to 3 s each on 4 vCPUs, summing to 21 s.", "Its runs, timed or not, include those on the perfect crystal, and any on an element, but not those behind its hull of competing phases."]}}